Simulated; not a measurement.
{"formula": "Nb5Si3", "space_group": "I4/mcm", "property": "core-level shift in X-ray photoemission", "of": {"line": "Nb 3d", "reference": "niobium, in space group 229"}, "method": {"name": "r²SCAN without spin–orbit coupling, with a core electron lifted to the Fermi level on one atom in a supercell of 64 atoms, and the valence electrons relaxed (ΔSCF). Our own script subtracts the reference crystal's result", "program": "VASP 6.6.1", "known_error": "In our tests on 43 lines of metals it missed the measured shifts by 0.3 eV on average, and Pd's and Pt's in intermetallics were about 0.6 too high."}, "notes": ["The sites of Nb are numbered as the structure lists them, and a value without a site is the mean over its atoms.", "A positive shift is a higher binding energy than the reference's. The initial-state part is from the level's depth in the ground state, and the screening part is positive where the hole is screened less well than in the reference. Satellites, vibrations and surfaces are left out.", "The level's depth is from the crystal's own cell, and the screening part from two runs of the supercell with the same settings, with the hole and without. There the hole's atom is a species of its own, and the others may have softer PAW files.", "The reference was calculated at its measured structure."], "caution": "The crystal's structure or ground state is in some doubt; see the notes after the results.", "values": {"binding_energy_from_the_fermi_level_eV": 203.23, "binding_energy_shift_eV": 0.93, "initial_state_part_eV": 0.88, "screening_part_eV": 0.05, "binding_energy_from_the_fermi_level_by_site_eV": {"Nb1": 203.06, "Nb2": 203.27}, "binding_energy_shift_by_site_eV": {"Nb1": 0.76, "Nb2": 0.97}, "initial_state_part_by_site_eV": {"Nb1": 0.66, "Nb2": 0.94}, "screening_part_by_site_eV": {"Nb1": 0.1, "Nb2": 0.03}, "counted_from": "the Fermi level", "reference_counted_from": "the Fermi level"}, "structure": {"cell": {"a": 6.586, "c": 11.882}, "sites": [["Nb", "4c", 0, 0, 0], ["Nb", "16l", 0.1665, 0.6665, 0.1487], ["Si", "4a", 0, 0, 0.25], ["Si", "8h", 0.3713, 0.8713, 0]], "relaxed_in": "r²SCAN", "starting_structure": "a measured one from the Crystallography Open Database"}, "ground_state": {"method": "r²SCAN", "program": "our DFT code", "energy_above_hull_meV_per_atom": 0, "magnetic_order": "none"}, "notes_on_the_results": {"notes": ["The remaining notes are on the crystal's structure and ground state.", "Learned potentials relaxed some other structures of this formula and put them higher, and DFT didn't calculate them, so one may still be lower."]}, "run_times": {"this_property": ["VASP, r²SCAN ground state with its core levels, 2 runs: 19 s (1 atom, 23×23×23 k-mesh) and 6.2 min (16 atoms, 432 k-points) on 16 vCPUs (AMD EPYC).", "VASP, r²SCAN ΔSCF core-level binding energy from a ground state and a core-hole run, 3 runs: from 7.2 min (27 atoms, 4×4×4 k-mesh) to 59 min (64 atoms, 36 k-points) on 16 vCPUs, summing to 77 min.", "Together these used 22 vCPU-hours.", "Its runs, timed or not, include those on its reference."]}}